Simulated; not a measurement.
{"material": "amorphous SiO₂/largely crystalline HfO₂ with an oxide layer of 75% Sc and 25% P", "family": "dipole layers between amorphous silica and largely crystalline hafnia", "design": {"dopant": "P", "codopant": "Sc", "share": 75}, "added_cations_1e14_per_cm2": {"P": 1.81, "Sc": 5.44}, "method": "Learned potentials made this structure. NEP89 quenched the two films, and PET-MAD relaxed them, and then, with every mass set to 25 u, melted the middle of the stack at 5000 K, held it at 3200 K for 4.5 ps, cooled it to 1400 K in 9 ps and then to 100 K, and relaxed it. r²SCAN at 500 eV (PAW, Γ point, dipole correction) then relaxed it for up to 12 steps, towards 0.12 eV/Å. Atoms tagged 0 stayed where the potentials put them, and those tagged 2 moved as one body. The undoped stacks' and crystalline oxides' values were calculated beforehand in the DFT code, with the same PAW files. A threshold shift is the vacuum step of a blank, which is the same stack with a layer of HfO₂, less this stack's. In trials with P alone, no chain of bonds joined the silica to the hafnia in 3 of 16 cells. The shift of such a cell is that of two separate faces with the oxide between them, and not of a bonded gate stack.", "check_against_measurements": "This method missed its check: for six elements, differences between mean shifts were 0.32 V off, where 0.25 was allowed and predicting no change gives 0.44. That supports a large change's direction, and not its size. The other quantities are unchecked. No measured shift was compared for P. Measured with Sc alone, in other stacks: −0.05 V for a whole film of its oxide, with fixed charge taken out (Adachi et al., ECS Transactions 11(4), 157, 2007).", "limits": "There is no silicon channel, gate metal or fixed charge, and the layer was put at the interface by hand. The potentials have no explicit long-range electrostatics. PET-MAD's energies favour large dipoles more than r²SCAN's do, so it probably exaggerates differences between layers. The slab's free faces can set its gap. The melt's height is fixed by an assumed volume for each oxide, which the added thickness mostly repeats.", "note": "This is one small glass. Its step scatters from glass to glass by 0.6 to 1.2 V, depending on the layer, so only the mean of many is a prediction. A state's shares are as the DFT code divides it among the atoms, and another division would give other shares.", "zero_of_the_shifts": "The blank only adds HfO₂ to HfO₂, which should shift nothing, yet its vacuum step lies 0.26 ± 0.05 V from that of the stack with no layer, for an unknown cause. So the zero of these shifts is unsure by about that much, and those from the blank were mostly more negative than the measured ones. This layer's mean shift is negative from the blank and positive from the stack with no layer, so the calculation doesn't show which way it moves a threshold.", "threshold_shift_of_all_cells_V": {"mean": -0.219, "standard_error": 0.077, "cells": 128, "mean_from_the_stack_with_no_layer": 0.046}, "r2SCAN": {"vacuum_step_hafnia_less_silica_eV": -1.78, "slab_gap_eV": 3.967, "highest_filled_state_shares": {"O": 0.95, "Si": 0.02, "Hf": 0.01, "Sc": 0.02, "P": 0.0}, "lowest_empty_state_shares": {"O": 0.39, "Si": 0.0, "Hf": 0.6, "Sc": 0.01, "P": 0.0}, "threshold_shift_V": 0.485, "largest_force_left_eV_per_angstrom": 0.107, "dopants": {"P": {"effective_coordination_number": 3.9, "oxygen_bond_angstrom": 1.542, "share_of_its_oxygens_on_Si": 0.0, "share_of_its_oxygens_on_Hf": 0.38}, "Sc": {"effective_coordination_number": 4.45, "oxygen_bond_angstrom": 2.052, "share_of_its_oxygens_on_Si": 0.32, "share_of_its_oxygens_on_Hf": 0.6}}, "Si_O_Si_bridges": 42, "oxygens_on_one_Si": 12, "O_O_bonds": 0}, "structure_from_the_learned_potentials": {"cell_angstrom": [10.5, 10.5, 29.0], "elements": "O O Si O O O O Si O O O Si O O O Si O Si Si O O O O O O O Si O Si Si O O O Si O O Si O Si O Si O O O O Si O O Si O Si O O O O Si O O Si O O Si Si O O Si Si O Si Si O O O O Hf O O O O O O O O O Hf Hf O Hf Hf O O Hf O Hf O O O Hf O Hf Hf O O O O O O Hf Hf O O O Hf Hf O O Hf O Hf O O Hf O O O Hf O O O O Hf Hf O Hf O O O Hf O O O O Hf Hf Sc O Sc O O O Sc O P O O O Sc O O Sc O P Sc O O O", "tags": "1000100110000110010010110010011010101111100110011111001110000100111100112212111222122212111221121121212122212211121212112222122111122211211121211111111111111111111111", "positions_angstrom": [[6.403, 9.014, 9.914], [10.329, 9.98, 5.412], [3.38, 1.358, 6.115], [6.757, 5.049, 8.309], [0.875, 9.252, 9.803], [6.169, 8.656, 5.612], [4.841, 9.188, 7.794], [4.54, 6.047, 11.968], [3.017, 5.594, 12.072], [3.032, 5.545, 5.187], [8.821, 7.913, 5.488], [7.364, 7.682, 6.155], [7.902, 3.769, 6.34], [8.41, 7.123, 9.976], [3.386, 2.11, 10.394], [0.332, 0.782, 6.23], [10.494, 8.426, 7.52], [4.287, 2.049, 9.078], [10.331, 9.633, 8.61], [9.469, 2.91, 8.336], [9.53, 3.394, 11.003], [4.723, 3.605, 8.936], [5.083, 5.886, 10.371], [5.34, 0.82, 9.335], [10.488, 4.592, 6.632], [1.016, 7.548, 5.221], [10.403, 3.242, 9.612], [3.54, 8.05, 5.849], [9.413, 3.357, 6.776], [6.413, 8.824, 18.695], [5.486, 4.948, 12.786], [0.295, 0.471, 7.834], [0.843, 1.97, 9.947], [10.304, 8.426, 5.89], [4.826, 7.5, 12.614], [1.853, 0.997, 5.795], [2.138, 9.298, 10.805], [8.42, 8.493, 12.096], [1.997, 1.747, 11.062], [4.581, 4.906, 18.208], [8.891, 2.528, 12.221], [9.912, 2.078, 5.908], [6.963, 6.157, 5.852], [6.75, 3.95, 10.695], [0.807, 4.53, 9.118], [3.625, 4.202, 5.953], [1.872, 6.428, 7.352], [2.236, 8.301, 12.069], [7.769, 8.381, 9.214], [3.584, 9.298, 10.009], [5.799, 4.657, 9.567], [8.252, 1.125, 11.865], [3.558, 1.579, 7.722], [3.666, 2.724, 5.264], [0.999, 4.405, 14.01], [5.004, 9.714, 9.319], [2.062, 0.229, 11.601], [4.324, 0.111, 5.648], [2.386, 6.914, 5.869], [5.187, 4.408, 6.32], [7.48, 7.823, 7.755], [8.829, 7.034, 11.562], [4.714, 9.126, 6.193], [2.556, 3.998, 7.176], [10.338, 6.602, 11.8], [6.923, 4.631, 12.168], [1.027, 2.804, 13.756], [1.678, 2.693, 12.292], [6.7, 4.818, 6.698], [1.29, 4.928, 7.588], [7.852, 5.912, 12.197], [8.811, 9.647, 9.16], [6.408, 5.854, 23.749], [1.158, 8.608, 21.988], [8.353, 3.282, 15.21], [1.15, 5.88, 21.797], [1.656, 1.778, 14.796], [9.886, 10.011, 20.202], [6.846, 6.845, 16.628], [4.662, 8.609, 21.976], [4.661, 0.634, 21.791], [6.409, 0.603, 23.744], [5.247, 10.253, 12.085], [2.906, 5.855, 23.743], [9.911, 9.727, 22.286], [8.157, 1.89, 23.381], [2.875, 4.722, 20.123], [8.157, 7.139, 23.378], [9.718, 9.004, 18.388], [7.145, 1.782, 15.562], [7.037, 9.765, 14.203], [4.658, 1.892, 23.375], [4.657, 3.358, 21.986], [2.93, 3.527, 18.27], [6.28, 2.035, 19.881], [9.908, 8.292, 23.813], [1.226, 6.838, 14.929], [6.112, 0.105, 15.645], [6.406, 8.295, 23.8], [4.501, 6.128, 19.72], [4.658, 7.144, 23.37], [1.103, 9.865, 18.248], [6.406, 3.044, 23.81], [8.123, 2.777, 18.391], [1.154, 3.355, 21.985], [9.905, 5.85, 23.749], [8.164, 8.604, 21.988], [7.171, 9.985, 12.28], [9.903, 4.474, 22.278], [9.905, 3.042, 23.806], [7.796, 8.015, 18.949], [9.99, 2.03, 19.921], [8.185, 1.091, 19.683], [2.905, 4.476, 22.278], [6.341, 9.96, 19.929], [2.912, 8.294, 23.8], [1.151, 6.059, 19.748], [9.912, 0.602, 23.757], [10.033, 3.447, 18.41], [2.76, 7.233, 19.747], [2.906, 3.044, 23.805], [2.911, 9.727, 22.274], [8.164, 0.628, 21.8], [4.659, 5.879, 21.793], [9.908, 4.746, 20.119], [1.156, 1.891, 23.377], [2.913, 0.603, 23.742], [1.216, 2.252, 18.111], [2.937, 2.045, 19.894], [2.961, 10.004, 20.18], [6.229, 3.572, 18.476], [6.408, 4.476, 22.28], [8.155, 3.351, 21.986], [1.155, 7.141, 23.377], [4.244, 10.433, 14.873], [8.561, 0.063, 18.058], [8.156, 5.879, 21.796], [1.199, 0.846, 19.668], [9.98, 3.409, 16.313], [3.718, 0.051, 17.728], [1.154, 0.632, 21.796], [10.161, 7.322, 19.521], [6.415, 9.727, 22.275], [4.52, 0.92, 19.528], [3.997, 9.21, 13.054], [1.691, 9.303, 15.304], [8.394, 6.204, 19.726], [9.859, 2.428, 13.571], [4.669, 2.387, 17.982], [6.267, 9.576, 17.289], [2.613, 0.492, 15.942], [2.205, 7.55, 17.062], [7.697, 5.656, 16.537], [8.618, 5.439, 17.82], [6.91, 4.24, 16.533], [7.738, 3.462, 13.035], [2.961, 8.842, 18.493], [2.708, 3.899, 16.353], [5.076, 7.903, 18.903], [1.147, 4.862, 15.96], [6.454, 5.034, 19.989], [1.219, 8.002, 15.968], [1.431, 6.369, 12.838], [10.307, 8.134, 16.567], [8.526, 5.394, 15.256], [1.08, 4.909, 18.102]]}, "structure_after_r2SCAN": {"cell_angstrom": [10.5, 10.5, 29.0], "elements": "O O Si O O O O Si O O O Si O O O Si O Si Si O O O O O O O Si O Si Si O O O Si O O Si O Si O Si O O O O Si O O Si O Si O O O O Si O O Si O O Si Si O O Si Si O Si Si O O O O Hf O O O O O O O O O Hf Hf O Hf Hf O O Hf O Hf O O O Hf O Hf Hf O O O O O O Hf Hf O O O Hf Hf O O Hf O Hf O O Hf O O O Hf O O O O Hf Hf O Hf O O O Hf O O O O Hf Hf Sc O Sc O O O Sc O P O O O Sc O O Sc O P Sc O O O", "tags": "1000100110000110010010110010011010101111100110011111001110000100111100112212111222122212111221121121212122212211121212112222122111122211211121211111111111111111111111", "positions_angstrom": [[6.381, 9.035, 9.892], [10.329, 9.98, 5.412], [3.38, 1.358, 6.115], [6.757, 5.049, 8.309], [0.864, 9.262, 9.804], [6.169, 8.656, 5.612], [4.841, 9.188, 7.794], [4.452, 6.082, 11.911], [2.924, 5.639, 11.838], [3.032, 5.545, 5.187], [8.821, 7.913, 5.488], [7.364, 7.682, 6.155], [7.902, 3.769, 6.34], [8.396, 7.227, 10.042], [3.403, 2.073, 10.363], [0.332, 0.782, 6.23], [10.494, 8.426, 7.52], [4.311, 2.048, 9.059], [10.331, 9.633, 8.61], [9.469, 2.91, 8.336], [9.552, 3.556, 10.966], [4.723, 3.605, 8.936], [5.082, 5.938, 10.338], [5.378, 0.838, 9.313], [10.488, 4.592, 6.632], [1.016, 7.548, 5.221], [10.403, 3.292, 9.593], [3.54, 8.05, 5.849], [9.413, 3.357, 6.776], [6.969, 9.288, 18.474], [5.361, 4.953, 12.743], [0.295, 0.471, 7.834], [0.819, 2.006, 9.937], [10.304, 8.426, 5.89], [4.665, 7.49, 12.681], [1.853, 0.997, 5.795], [2.135, 9.366, 10.788], [8.316, 8.64, 12.194], [1.998, 1.785, 11.014], [5.077, 5.346, 17.944], [8.881, 2.713, 12.171], [9.912, 2.078, 5.908], [6.963, 6.157, 5.852], [6.74, 4.016, 10.712], [0.817, 4.564, 9.114], [3.625, 4.202, 5.953], [1.872, 6.428, 7.352], [2.217, 8.376, 12.05], [7.749, 8.426, 9.205], [3.567, 9.379, 9.984], [5.786, 4.683, 9.56], [8.228, 1.328, 11.798], [3.558, 1.579, 7.722], [3.666, 2.724, 5.264], [1.127, 4.586, 13.842], [5.004, 9.738, 9.305], [2.01, 0.284, 11.589], [4.324, 0.111, 5.648], [2.386, 6.914, 5.869], [5.187, 4.408, 6.32], [7.48, 7.823, 7.755], [8.711, 7.177, 11.65], [4.714, 9.126, 6.193], [2.556, 3.998, 7.176], [10.202, 6.708, 11.931], [6.838, 4.742, 12.169], [1.091, 2.98, 13.637], [1.758, 2.792, 12.208], [6.7, 4.818, 6.698], [1.29, 4.928, 7.588], [7.647, 6.101, 12.233], [8.8, 9.684, 9.13], [6.96, 6.348, 23.485], [1.71, 9.102, 21.724], [8.67, 3.672, 15.108], [1.702, 6.374, 21.533], [1.668, 2.001, 14.744], [10.521, 10.455, 19.914], [7.494, 7.418, 16.354], [5.214, 9.104, 21.713], [5.212, 1.129, 21.528], [6.96, 1.098, 23.48], [5.222, 10.204, 12.129], [3.458, 6.35, 23.479], [10.463, 10.222, 22.022], [8.708, 2.385, 23.118], [3.415, 5.188, 19.869], [8.709, 7.634, 23.115], [10.269, 9.493, 18.091], [7.358, 2.344, 15.66], [7.11, 10.387, 14.226], [5.21, 2.387, 23.111], [5.209, 3.853, 21.722], [3.469, 3.946, 18.004], [6.797, 2.494, 19.651], [10.46, 8.787, 23.55], [1.649, 7.018, 14.828], [6.182, 0.735, 15.68], [6.958, 8.789, 23.537], [5.048, 6.57, 19.463], [5.21, 7.639, 23.106], [1.701, 10.392, 17.842], [6.958, 3.539, 23.546], [8.64, 3.293, 18.236], [1.706, 3.85, 21.722], [10.457, 6.345, 23.485], [8.716, 9.099, 21.724], [7.152, 10.201, 12.322], [10.455, 4.969, 22.015], [10.456, 3.537, 23.542], [8.376, 8.522, 18.724], [10.529, 2.498, 19.713], [8.708, 1.585, 19.439], [3.456, 4.97, 22.015], [6.889, 10.414, 19.717], [3.463, 8.789, 23.536], [1.72, 6.523, 19.456], [10.463, 1.097, 23.494], [10.558, 3.892, 18.208], [3.33, 7.705, 19.527], [3.457, 3.538, 23.542], [3.463, 10.222, 22.011], [8.715, 1.123, 21.537], [5.211, 6.374, 21.529], [10.474, 5.25, 19.868], [1.708, 2.386, 23.114], [3.464, 1.098, 23.479], [1.732, 2.667, 17.86], [3.473, 2.499, 19.622], [3.477, 10.463, 19.901], [6.736, 4.03, 18.227], [6.96, 4.97, 22.016], [8.706, 3.846, 21.722], [1.707, 7.636, 23.114], [4.386, 11.017, 14.777], [9.145, 0.577, 17.826], [8.707, 6.373, 21.533], [1.729, 1.301, 19.406], [10.362, 3.753, 16.163], [4.368, 0.441, 17.475], [1.705, 1.127, 21.533], [10.747, 7.799, 19.195], [6.966, 10.222, 22.011], [5.068, 1.37, 19.288], [3.928, 9.256, 13.159], [2.345, 9.434, 14.973], [8.968, 6.702, 19.459], [9.922, 2.647, 13.484], [5.209, 2.807, 17.729], [6.827, 10.079, 17.111], [2.797, 0.858, 15.867], [2.617, 7.897, 16.943], [8.266, 6.177, 16.297], [9.207, 5.945, 17.564], [7.374, 4.83, 16.383], [7.784, 3.666, 13.027], [3.519, 9.268, 18.246], [3.21, 4.127, 16.072], [5.655, 8.338, 18.675], [1.596, 5.042, 15.72], [6.985, 5.509, 19.721], [1.71, 8.266, 15.754], [1.44, 6.504, 12.711], [10.806, 8.616, 16.264], [9.033, 5.777, 15.017], [1.64, 5.304, 17.833]]}, "run_times": ["melt and quench of 2 cells with the learned potential PET-MAD, 64 runs (166 atoms): 2,189 to 5,757 s each on 4 vCPUs (AMD EPYC, Intel Xeon).", "r²SCAN relaxation, 128 runs (166 atoms): 149 to 872 s each on 16 vCPUs (AMD EPYC, Intel Xeon).", "HSE06 single point, 4 runs (166 atoms): 520 to 951 s each on 16 vCPUs (AMD EPYC, Intel Xeon)."]}